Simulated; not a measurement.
{"formula": "ScCu2In", "space_group": "P6_3/mmc", "property": "orbital make-up of the electronic states", "method": {"name": "r²SCAN, with Löwdin's projections of the states", "program": "our DFT code", "known_error": "In our tests on 61 crystals, our DFT code and VASP agreed within 0.05 eV on a centre and 1 point on a share nine times in ten, but another choice of orbitals often changes a share by 10 to 60% of itself, and typically moves a centre by 0.1 eV, or by 0.3 for an early metal's d and 0.7 for a metal's p."}, "notes": ["Our DFT code projects the states on free atoms' orbitals, made orthogonal by Löwdin's method, and our own script averages over energy, so counts and shares are approximate.", "A shell's centre is the mean energy of the middle 80% of its filled states, over all its element's atoms, and its marks are the means around their 10% and 90% points. Its count includes its share of the bonds, so a formally empty shell has one too.", "Energies are from the Fermi level, and states are counted down to −12 eV, or −17 for Sc 3d, In 5s and In 5p. A shell may have gaps between its marks, so its centre is a mean and needn't be a level. Weight in a distant band can pull a mark far out, and the centre too.", "Densities of states are of both spins, and are converged to about 5%, except beside narrow peaks and in dips. Those at the Fermi level are averaged over about 0.1 eV, so beside a steep edge they take in its tail.", "The rest of the states lies in shells that aren't named, such as most elements' outer s, or in no orbital, as between the atoms. Most metals' empty p shells aren't projected on, so their neighbours' counts and shares take in part of that weight.", "The d shell of Sc is wide enough to take in part of the neighbours' states, so its weight in the filled states and at the Fermi level can be too high.", "These states are calculated without spin–orbit coupling, which would split In 5p."], "caution": "The crystal's structure or ground state is in some doubt; see the notes after the results.", "values": {"filled_shells": {"Sc 3d": {"electrons_per_atom": 1.9, "centre_eV": -1.97, "lower_mark_eV": -5.1, "upper_mark_eV": -0.2}, "Cu 3d": {"electrons_per_atom": 9.7, "centre_eV": -3.31, "lower_mark_eV": -4.1, "upper_mark_eV": -2.5}, "In 5s": {"electrons_per_atom": 1.3, "centre_eV": -6.17, "lower_mark_eV": -8.2, "upper_mark_eV": -1.9}, "In 5p": {"electrons_per_atom": 2.8, "centre_eV": -2.81, "lower_mark_eV": -5.8, "upper_mark_eV": -0.5}}, "states_at_the_fermi_level_per_eV_per_atom": 0.57, "mean_states_per_eV_per_atom_in_ranges_from_the_fermi_level": {"−1.5 to 0 eV": 0.5, "−0.3 to 0 eV": 0.49, "0 to 0.3 eV": 0.5, "0 to 1.5 eV": 0.35}, "shares_at_the_fermi_level_percent": {"Sc 3d": 51, "In 5p": 22, "Cu 3d": 11, "In 5s": 1, "the rest": 15}, "states_at_the_fermi_level_per_eV_per_atom_of_its_element": {"Sc 3d": 1.17, "Cu 3d": 0.13, "In 5s": 0.019, "In 5p": 0.51}}, "structure": {"cell": {"a": 4.396, "c": 8.016}, "sites": [["Sc", "2c", "1/3", "2/3", 0.25], ["Cu", "4f", "1/3", "2/3", 0.5943], ["In", "2a", 0, 0, 0]], "relaxed_in": "r²SCAN", "starting_structure": "a calculated one from the Open Quantum Materials Database"}, "ground_state": {"method": "r²SCAN", "program": "our DFT code", "energy_above_hull_meV_per_atom": 40, "magnetic_order": "none"}, "notes_on_the_results": {"notes": ["Within 1.5 eV of the Fermi level the density of states, per eV and atom and averaged over about 0.1 eV, is highest (0.60) at +0.05 eV. Within 1.5 eV of the Fermi level it is lowest (0.29) at +1.35 eV.", "The remaining notes are on the crystal's structure and ground state.", "Another structure of this formula, a measured one (COD 1524629) in space group Fm-3m, lies 32 meV per atom below the crystal."]}, "run_times": {"this_property": ["Our DFT code, r²SCAN single point with density of states (8 atoms, 405 k-points, 2,312-point k-mesh for the density of states): 34 s on 4 vCPUs (AMD EPYC)."]}}